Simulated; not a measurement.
{"formula": "Au(SeO3)Cl", "space_group": "P-1", "property": "effective masses", "method": {"name": "r²SCAN+rVV10 without spin–orbit coupling or phonons, as the bare bands' conductivity masses, averaged over each edge's carriers at 300 K", "program": "The DFT code and BoltzTraP2 26.3.1", "known_error": "We have no test on bands as narrow as its holes', whose masses depend strongly on the functional, and whose real carriers often hop as small polarons, while in our tests the electrons' masses of 12 semiconductors were 8% off HSE06's."}, "notes": ["A carrier's mass is the harmonic mean over directions.", "The distance to the next band is the least at one k-point, among the states within 0.1 eV of the edge.", "Spin–orbit coupling on its heavy atoms can change the masses markedly.", "Coordinates of k are in the reciprocal axes of the conventional cell.", "The remaining notes are on the crystal's structure and ground state.", "In our tests on compounds of Rh, Ir, Pd, Pt or Au with oxygen or a halogen, the gap in r²SCAN+rVV10 was typically 30 to 50% narrower than HSE06's, which may itself be too wide."], "caution": "Some of these results are doubtful; see the notes after them.", "structure": {"cell": {"a": 4.171, "b": 9.725, "c": 10.543, "alpha": 80.25, "beta": 87.65, "gamma": 86.92}, "sites": [["Au", "1a", 0, 0, 0], ["Au", "1b", 0, 0, 0.5], ["Au", "2i", 0.003, 0.5801, 0.1864], ["Se", "2i", 0.2212, 0.7134, 0.8982], ["Se", "2i", 0.3072, 0.1337, 0.7263], ["Cl", "2i", 0.2719, 0.1992, 0.432], ["Cl", "2i", 0.357, 0.497, 0.654], ["O", "2i", 0.0288, 0.7628, 0.2457], ["O", "2i", 0.0864, 0.0043, 0.6831], ["O", "2i", 0.0695, 0.3982, 0.1261], ["O", "2i", 0.0886, 0.1706, 0.0699], ["O", "2i", 0.3447, 0.6468, 0.0502], ["O", "2i", 0.3766, 0.0459, 0.8788]], "relaxed_in": "r²SCAN+rVV10", "starting_structure": "a measured one from the Crystallography Open Database"}, "values": {"electron_mass_mₑ": 1.3, "electron_masses_by_direction_mₑ": {"at 3° from b": 0.59, "at 28° from [10−1]": 1.8, "at 24° from [101]": 7.0}, "electron_mass_within_layers_mₑ": 0.99, "electron_density_of_states_mass_mₑ": 1.9, "effective_density_of_conduction_states_at_300_K_per_cm3": 6.8e+19, "conduction_bottom_at": "zone-boundary point k = (0.5, 0, 0.5)", "distance_to_the_next_conduction_band_eV": 0.5, "hole_mass_mₑ": 4.4, "hole_masses_by_direction_mₑ": {"at 6° from the normal to the bc plane": 2.0, "at 6° from b": 9.1, "at 2° from the normal to the ab plane": 15}, "hole_mass_within_layers_mₑ": 11, "hole_density_of_states_mass_mₑ": 8.1, "effective_density_of_valence_states_at_300_K_per_cm3": 5.8e+20, "valence_top_at": "Γ", "distance_to_the_next_valence_band_eV": 0.0}, "ground_state": {"method": "r²SCAN+rVV10", "program": "dft", "energy_above_hull_meV_per_atom": 0, "magnetic_order": "none"}, "notes_on_the_results": {"notes": ["HSE06 puts the valence top at zone-boundary point k = (0.5, 0.5, 0.5), so the holes' masses may differ from these.", "With spin–orbit coupling the valence top is at a point near k = (0, 0.08, 0.25), so the holes' masses may differ from these."]}, "run_times": {"this_property": ["r²SCAN+rVV10 single point with band energies, 6 runs (24 atoms, 24 k-points): from 11 s (bands at 1 k-point) to 42 s (bands at 320 k-points) on 16 vCPUs (AMD EPYC), summing to 2.9 min.", "BoltzTraP2, band interpolation and Boltzmann transport (24 atoms, 9 bands, 601 irreducible k-points): 9 s on 4 vCPUs (AMD EPYC).", "Together these used 48 vCPU-minutes."]}}